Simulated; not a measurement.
{"formula": "Pb4GeTeS4", "space_group": "R3m", "property": "spin–orbit splittings at the band edges", "method": {"name": "r²SCAN with spin–orbit coupling", "program": "dft", "known_error": "In our tests on 11 semiconductors with no atom heavier than tellurium, r²SCAN's split-off energies were typically 5% under the measured ones (in Carrier and Wei, arXiv:cond-mat/0403409), while its gaps are usually too narrow, and its spin splittings have had only one test against measurement (Sakano et al., arXiv:1205.3005)."}, "notes": ["The bands, and so the gap, were made self-consistent with spin–orbit coupling, with no atom moved.", "Coordinates of k are in the reciprocal axes of the conventional cell.", "The remaining notes are on the crystal's structure and ground state.", "The ground state's two gaps alone don't show whether spin–orbit coupling has inverted the bands.", "Without spin–orbit coupling, the gap in r²SCAN+rVV10 of a compound of Pb, Bi or Po can be far wider than the real one, as it is in PbTe and Bi₂Te₃.", "With spin–orbit coupling a gap in r²SCAN+rVV10 is usually too narrow, unless the bands are inverted, so it needn't be nearer the real one than the gap without."], "caution": "Some of these results are doubtful; see the notes after them.", "values": {"r²SCAN_gap_without_the_coupling_eV": 0.71, "r²SCAN_gap_with_the_coupling_eV": 0.32, "valence_top_at": "near k = (0.49, 0.02, 0.5)", "conduction_bottom_at": "near k = (0.49, 0.02, 0.5)", "valence_spin_splitting_meV": 85, "valence_spin_splitting_coefficient_α_eV_Å": 1.9, "conduction_spin_splitting_meV": 85, "conduction_spin_splitting_coefficient_α_eV_Å": 1.9}, "structure": {"cell": {"a": 4.194, "c": 52.036}, "sites": [["Pb", "3a", 0, 0, 0], ["Pb", "3a", 0, 0, 0.1995], ["Pb", "3a", 0, 0, 0.3997], ["Pb", "3a", 0, 0, 0.7996], ["Ge", "3a", 0, 0, 0.5928], ["Te", "3a", 0, 0, 0.29], ["S", "3a", 0, 0, 0.0965], ["S", "3a", 0, 0, 0.4964], ["S", "3a", 0, 0, 0.6966], ["S", "3a", 0, 0, 0.8962]], "relaxed_in": "r²SCAN+rVV10", "starting_structure": "a calculated one, made by putting other elements into a structure from the Materials Project or the Crystallography Open Database and relaxing it with the learned potential PET-OMat"}, "ground_state": {"method": "r²SCAN+rVV10", "program": "dft", "energy_above_hull_meV_per_atom": 52, "magnetic_order": "none"}, "notes_on_the_results": {"notes": ["In so narrow a gap the coupling may have inverted the bands, which this calculation doesn't check.", "Without the coupling, the conduction edge at the zone-boundary point k = (0.5, 0, 0.5) has three levels within 1.28 eV. With it, the second pair of levels there lies 1.31 eV higher than the first, and the third 1.80 eV higher. The closest fit to one threefold level has a split-off energy of 1.07 eV. That doesn't count as a value, since levels so far apart may be unrelated, and fit by chance.", "Without the coupling, the valence edge isn't a threefold level that lies clear of the other bands, so it gets no split-off energy.", "Spins at the valence edge: the band's two branches lie 85 meV apart. The edge lies 0.025 Å⁻¹ from the zone-boundary point k = (0.5, 0, 0.5), where time reversal makes them meet, and 24 meV higher than the band there. Near that point they part by 2αk, with a linear coefficient α of 1.88 eV Å along [0 1 0], 1.58 roughly along [3 1 −1], and next to nothing at right angles to both. The spins circle round the point at right angles to k, in Rashba's pattern. Their component along any one axis makes up at most 55% of their squared length, with each direction of k weighted by its splitting squared. The points that are equivalent to it, or nearly, have other axes, and over them all the share is 47%. Rashba's pattern makes up 100% of the spins' squared length, with the same weights.", "Spins at the conduction edge: the band's two branches lie 85 meV apart. The edge lies 0.025 Å⁻¹ from the zone-boundary point k = (0.5, 0, 0.5), where time reversal makes them meet, and 25 meV lower than the band there. Near that point they part by 2αk, with a linear coefficient α of 1.91 eV Å along [0 1 0], 1.50 roughly along [3 1 −1], and next to nothing at right angles to both. The spins mix Rashba's pattern with Dresselhaus's. Their component along any one axis makes up at most 51% of their squared length, with each direction of k weighted by its splitting squared. The points that are equivalent to it, or nearly, have other axes, and over them all the share is 38%. Rashba's pattern makes up 84% of the spins' squared length, with the same weights."]}, "run_times": {"this_property": ["r²SCAN single point, 2 runs (10 atoms): 20 s (49 k-points) and 40 s (196 k-points) on 4 vCPUs (Intel Xeon).", "r²SCAN single point with band energies, 2 runs (10 atoms, 49 k-points): 27 s (bands at 8 k-points) and 44 s (bands at 30 k-points) on 4 vCPUs (Intel Xeon).", "r²SCAN+SOC single point with band energies (10 atoms, 49 k-points, with a search for the band edges over many further k-points): 27 s on 16 vCPUs (Intel Xeon).", "Together these used 16 vCPU-minutes."]}}